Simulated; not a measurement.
{"formula": "YH3", "space_group": "P6_3cm", "property": "Raman spectrum", "method": {"name": "harmonic modes at Γ, from force constants, Born charges and Raman tensors by perturbation theory in r²SCAN, with Placzek's formula for a powder's areas at 532 nm and 300 K, off resonance", "program": "The DFT code, with our own scripts for the modes, their symmetries and their areas", "known_error": "In our tests on 40 insulators, half of 110 measured Raman lines were met within 1.4%, and nine in ten within 7%; none of those crystals had an imaginary mode at Γ."}, "notes": ["Strongest means of largest area. Widths aren't calculated, and a narrow line may stand taller.", "Only a few kinds of bond are examined in naming a mode's motion, so it may also stretch others.", "Stability away from Γ wasn't calculated."], "caution": "Some of these results are doubtful; see the notes after them.", "structure": {"cell": {"a": 6.331, "c": 6.607}, "sites": [["Y", "6c", 0.3292, 0, 0], ["H", "2a", 0, 0, 0.0651], ["H", "4b", "1/3", "2/3", 0.4545], ["H", "6c", 0.3001, 0, 0.3403], ["H", "6c", 0.3571, 0, 0.6586]], "relaxed_in": "r²SCAN", "starting_structure": "a calculated one from the Materials Project"}, "values": {"lines_allowed_by_symmetry": 30, "strongest_line_cm-1": null, "strongest_line_percent_of_area": null, "strongest_line_efficiency_1e-9_per_cm_per_sr": null, "total_efficiency_1e-9_per_cm_per_sr": null, "lines": [{"frequency_cm-1": 102, "symmetry": "E2", "area_percent_of_strongest": null, "kinetic_energy_and_motion": "Y 99%"}, {"frequency_cm-1": 154, "symmetry": "E1", "area_percent_of_strongest": null, "kinetic_energy_and_motion": "Y 100%"}, {"frequency_cm-1": 156, "symmetry": "E2", "area_percent_of_strongest": null, "kinetic_energy_and_motion": "Y 99%"}, {"frequency_cm-1": 187, "symmetry": "A1", "area_percent_of_strongest": null, "kinetic_energy_and_motion": "Y 97%"}, {"frequency_cm-1": 192, "symmetry": "E2", "area_percent_of_strongest": null, "kinetic_energy_and_motion": "Y 99%"}, {"frequency_cm-1": 199, "symmetry": "E1", "area_percent_of_strongest": null, "kinetic_energy_and_motion": "Y 99%"}, {"frequency_cm-1": 487, "symmetry": "A1", "area_percent_of_strongest": null, "kinetic_energy_and_motion": "H 98%"}, {"frequency_cm-1": 609, "symmetry": "E1", "area_percent_of_strongest": null, "kinetic_energy_and_motion": "H 98%"}, {"frequency_cm-1": 636, "symmetry": "A1", "area_percent_of_strongest": null, "kinetic_energy_and_motion": "H 99%"}, {"frequency_cm-1": 681, "symmetry": "E2", "area_percent_of_strongest": null, "kinetic_energy_and_motion": "H 99%"}, {"frequency_cm-1": 723, "symmetry": "E1", "area_percent_of_strongest": null, "kinetic_energy_and_motion": "H 100%"}, {"frequency_cm-1": 760, "symmetry": "E2", "area_percent_of_strongest": null, "kinetic_energy_and_motion": "H 100%"}, {"frequency_cm-1": 781, "symmetry": "A1", "area_percent_of_strongest": null, "kinetic_energy_and_motion": "H 99%"}, {"frequency_cm-1": 846, "symmetry": "E2", "area_percent_of_strongest": null, "kinetic_energy_and_motion": "H 100%; stretches Y–H"}, {"frequency_cm-1": 861, "symmetry": "A1", "area_percent_of_strongest": null, "kinetic_energy_and_motion": "H 99%; stretches Y–H"}, {"frequency_cm-1": 902, "symmetry": "E1", "area_percent_of_strongest": null, "kinetic_energy_and_motion": "H 99%; stretches Y–H"}, {"frequency_cm-1": 967, "symmetry": "E1", "area_percent_of_strongest": null, "kinetic_energy_and_motion": "H 100%; stretches Y–H"}, {"frequency_cm-1": 968, "symmetry": "E2", "area_percent_of_strongest": null, "kinetic_energy_and_motion": "H 100%; stretches Y–H"}, {"frequency_cm-1": 1022, "symmetry": "A1", "area_percent_of_strongest": null, "kinetic_energy_and_motion": "H 99%; stretches Y–H"}, {"frequency_cm-1": 1053, "symmetry": "E1", "area_percent_of_strongest": null, "kinetic_energy_and_motion": "H 100%; stretches Y–H"}, {"frequency_cm-1": 1065, "symmetry": "E2", "area_percent_of_strongest": null, "kinetic_energy_and_motion": "H 99%; stretches Y–H"}, {"frequency_cm-1": 1239, "symmetry": "E2", "area_percent_of_strongest": null, "kinetic_energy_and_motion": "H 100%; stretches Y–H"}, {"frequency_cm-1": 1246, "symmetry": "E1", "area_percent_of_strongest": null, "kinetic_energy_and_motion": "H 100%; stretches Y–H"}, {"frequency_cm-1": 1284, "symmetry": "A1", "area_percent_of_strongest": null, "kinetic_energy_and_motion": "H 100%; stretches Y–H"}, {"frequency_cm-1": 1294, "symmetry": "E2", "area_percent_of_strongest": null, "kinetic_energy_and_motion": "H 100%; stretches Y–H"}, {"frequency_cm-1": 1298, "symmetry": "E1", "area_percent_of_strongest": null, "kinetic_energy_and_motion": "H 100%; stretches Y–H"}, {"frequency_cm-1": 1302, "symmetry": "E1", "area_percent_of_strongest": null, "kinetic_energy_and_motion": "H 100%; stretches Y–H"}, {"frequency_cm-1": 1304, "symmetry": "E2", "area_percent_of_strongest": null, "kinetic_energy_and_motion": "H 100%; stretches Y–H"}, {"frequency_cm-1": 1370, "symmetry": "E2", "area_percent_of_strongest": null, "kinetic_energy_and_motion": "H 100%; stretches Y–H"}, {"frequency_cm-1": 1373, "symmetry": "E1", "area_percent_of_strongest": null, "kinetic_energy_and_motion": "H 100%; stretches Y–H"}], "optical_modes_by_where_symmetry_allows_them": {"Raman": "12E2", "Raman and infrared": "7A1 + 11E1", "neither Raman nor infrared": "4A2 + 4B1 + 8B2"}, "mean_electronic_permittivity": null}, "ground_state": {"method": "r²SCAN", "program": "dft", "energy_above_hull_meV_per_atom": 0, "magnetic_order": "none"}, "notes_on_the_results": {"notes": ["In r²SCAN the crystal has almost no gap, so any laser would be in resonance.", "In r²SCAN the least direct gap is only 0.14 eV, under our limit of 0.3 eV, below which the response to a field may not be converged.", "In r²SCAN the least direct gap is only 0.14 eV, under our limit of 0.7 eV, below which a response of third order depends strongly on the gap, and may not be converged. So the lines' areas, the permittivity and any longitudinal frequency are unsettled, and nothing that rests on them counts as a value.", "By the unsettled areas, the line of largest area, at 487 cm⁻¹ and of symmetry A1, has an efficiency of 2327 × 10⁻⁹ per cm and steradian, and 24% of the area of all the transverse lines. Together, they have 9510 × 10⁻⁹ per cm and steradian.", "For the three strongest lines by the unsettled areas, the sites with at least 15% of the kinetic energy are: H2 (77%) and H3 (19%) in the A1 line at 487 cm⁻¹; H3 (71%) and H2 (19%) in the A1 line at 781 cm⁻¹; Y (97%) in the A1 line at 187 cm⁻¹. An element's sites are numbered in the structure's order.", "With a least direct gap of only 0.14 eV in r²SCAN, the Raman strengths are rough, and in our test a gap of 1.2 eV gave ZnO the wrong strongest line. They grow fast as a gap narrows, so any error in the gap shows in them, and a laser of 2.33 eV that is near the real gap, or above it, gives other strengths, by resonance.", "An imaginary frequency means that in r²SCAN the crystal would distort along that vibration. Moving the atoms along the vibration at 263i cm⁻¹ would lower the space group to P6_3.", "Polar modes are given at their transverse frequencies, with only the Raman area that is scattered within about 15 cm⁻¹ of those. Their longitudinal and oblique waves scatter at other frequencies, up to 1399 cm⁻¹, and are left out of the lines, the total and the shares.", "An imaginary mode, A2 at 263i cm⁻¹, isn't Raman-active, and so isn't among the lines.", "The remaining notes are on the crystal's structure and ground state.", "In r²SCAN, a gap as narrow as this crystal's is often half the real one, or less."]}, "run_times": {"this_property": ["r²SCAN DFPT Γ-point phonons with their ground state (24 atoms, 6×6×6 k-mesh): 2.1 min on 16 vCPUs (Intel Xeon).", "r²SCAN DFPT Γ-point phonons, permittivity and Born charges with their ground state (24 atoms, 6×6×6 k-mesh, further k-points of its own for the field's response): 1.7 min on 16 vCPUs (AMD EPYC).", "r²SCAN DFPT Raman tensors and χ⁽²⁾ with their ground state (24 atoms, 4×4×4 k-mesh, 448-point k-mesh for the density and further k-points of its own for the field's response): 19 min on 16 vCPUs (AMD EPYC).", "Together these used 6.1 vCPU-hours."]}}